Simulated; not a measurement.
{"formula": "Al2AmTe4", "space_group": "P4/nbm", "property": "electric field gradients and quadrupole couplings", "method": {"name": "r²SCAN+rVV10", "program": "dft", "known_error": "In our tests on 74 crystals, none a known magnet or with a U, 83 quadrupole couplings lay typically 10% from the measured ones, but small ones can be far off, and in four salts with nearly degenerate d orbitals Fe's Mössbauer splittings were mostly 1.6 to 3 times too large."}, "notes": ["The gradients are for atoms at rest. Vzz is the tensor's principal value of largest size. A coupling is the size of eQVzz/h, for the isotope's tabulated quadrupole moment Q (Stone, IAEA, INDC(NDS)-0833, 2021). A site's number counts its element's sites in the structure's order.", "Spin–orbit coupling is left out, which can move the gradients at and beside Am and Te. In our tests it moved some heavy elements' by next to nothing, and Bi's in Bi₂Se₃ by over half.", "The gradients are those of the magnetic state, whose order, uneven filling of the orbitals or slight distortion can give a site a gradient or an asymmetry that the structure's symmetry forbids. Where it makes a site's atoms differ, the largest is given. An NQR line leaves out the hyperfine field of that order, which would split it.", "The remaining notes are on the crystal's structure and ground state.", "Nearly all the compounds of Am from which the hull is built are copies of like elements' compounds, so a missing competing phase is likelier than usual.", "A partly filled 5f shell has several states in r²SCAN, and a calculation can end in one that is up to 0.1 eV per atom above the lowest, with another gap and another ranking of the magnetic orders. In our tests against measurement, r²SCAN bound trivalent americium too weakly, by about 0.8 eV for each Am atom, and tetravalent by 0.4. So it can make americium divalent where it really isn't.", "The ground state's moments on americium are the spins alone, without the orbital moments that spin–orbit coupling brings. In trivalent americium, the usual kind, the orbital moment cancels the spin, so americium may really have no moment.", "With spin–orbit coupling a gap in r²SCAN+rVV10 is usually too narrow, so it needn't be nearer the real one than the gap without.", "r²SCAN+rVV10 can choose the wrong magnetic order, or give one to a crystal that really has none."], "caution": "The crystal's structure or ground state is in some doubt; see the notes after the results.", "values": {"sites": {"Al1": {"Vzz_1e21_V_per_m2": -0.31, "asymmetry": 0.0, "Vzz_axis": "along c", "isotope": "27Al", "quadrupole_coupling_size_MHz": 1.12, "highest_NQR_line_MHz": 0.335}, "Al2": {"Vzz_1e21_V_per_m2": -0.34, "asymmetry": 0.0, "Vzz_axis": "along c", "isotope": "27Al", "quadrupole_coupling_size_MHz": 1.19, "highest_NQR_line_MHz": 0.358}, "Am": {"Vzz_1e21_V_per_m2": null}, "Te": {"Vzz_1e21_V_per_m2": -23.3, "asymmetry": 0.5}}}, "structure": {"origin_choice": 2, "cell": {"a": 8.125, "c": 6.72}, "sites": [["Al", "2c", 0.75, 0.25, 0], ["Al", "2d", 0.75, 0.25, 0.5], ["Am", "2a", 0.25, 0.25, 0], ["Te", "8m", 0.0735, 0.9265, 0.2486]], "relaxed_in": "r²SCAN+rVV10", "starting_structure": "a guess, made by putting other elements into another crystal's structure, with its cell estimated from like compounds, by learned potentials and a fit to DFT's volumes"}, "ground_state": {"method": "r²SCAN+rVV10", "program": "dft", "energy_above_hull_meV_per_atom": 0, "magnetic_order": "ferromagnetic", "kind_of_order_is_decided_in_this_method": false}, "notes_on_the_results": {"notes": ["In 10²¹ V/m², Vzz comes out as +9.22 (asymmetry 0.00) at Am. That isn't given as a value, since the f shell may be partly filled, and this calculation can't be relied on for which of its orbitals are filled.", "By Löwdin's projections, Al1's p orbital along the axis of Vzz holds 0.59 electrons, and the two across it 0.63 each on average; Al2's p orbital along the axis of Vzz holds 0.59 electrons, and the two across it 0.60 each on average. These counts move charge from anions to cations, so they compare only between sites with like neighbours, and to about 0.03 electron. In our tests an imbalance of under 0.2 electron followed the gradient poorly.", "The remaining notes are on the crystal's structure and ground state.", "The magnetic order is undecided, since the lowest states are too close to rank with confidence.", "The gap depends on the order: in r²SCAN+rVV10 and on the same k-points, another state, with opposed spins and no net moment, has a gap that is 0.16 eV wider.", "In r²SCAN+rVV10, a gap as narrow as this crystal's is often half the real one, or less."]}, "run_times": {"this_property": ["r²SCAN+rVV10 single point with electric field gradients (14 atoms, 128 k-points, spin-polarised): 46 s on 16 vCPUs (Intel Xeon).", "r²SCAN+rVV10 single point (14 atoms, 128 k-points, spin-polarised): 36 s on 16 vCPUs (AMD EPYC).", "Together these used 22 vCPU-minutes."]}}